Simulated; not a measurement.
{"formula": "VRu2Ir", "space_group": "P1", "property": "surface energy and work function", "of": {"face": "(0 1 -1)", "terminations": ["VRu, with 2 Ru at 0.31 Å beneath it as cut", "VIr, with RuIr at 0.30 Å beneath it as cut"]}, "method": {"name": "r²SCAN on a slab", "program": "dft", "known_error": "In our r²SCAN tests, work functions were 0.2 eV too low on average and up to 0.7 (37 faces of 16 crystals), and five elements' mean surface energies within 21% of measurement; compounds' are untested."}, "notes": ["The surface stress is rough: in our test on one face of a metal, it went from 0.8 to 1.9 N/m with the mesh and the thickness.", "The slab's two sides differ, so its energy and stress are their means, and any pair of numbers is in the order of the terminations.", "The slab is bare and stoichiometric. A learned potential (PET-OMat) chose its cut and starting positions, from which r²SCAN relaxed it, with its middle held. A reconstruction may have been missed, and no other thickness was tried.", "The values leave out spin–orbit coupling."], "values": {"mean_surface_energy_J_per_m2": 2.96, "work_function_eV": [4.91, 4.99], "mean_tensile_surface_stress_averaged_over_directions_N_per_m": 2.6, "outer_atoms_move_out_from_slab_middle_A": [{"Ru": -0.06, "V": -0.15}, {"V": -0.15, "Ir": -0.07}]}, "structure": {"cell": {"a": 5.068, "b": 5.083, "c": 5.385, "alpha": 106, "beta": 105.36, "gamma": 115.17}, "sites": [["V", "1a", 0, 0, 0], ["V", "1a", 0.4426, 0.9154, 0.3565], ["Ru", "1a", 0.0077, 0.9926, 0.4957], ["Ru", "1a", 0.4317, 0.922, 0.8523], ["Ru", "1a", 0.5052, 0.49, 0.4951], ["Ru", "1a", 0.9278, 0.4142, 0.3383], ["Ir", "1a", 0.5104, 0.5002, 0.0086], ["Ir", "1a", 0.9324, 0.4233, 0.8493]], "relaxed_in": "r²SCAN", "starting_structure": "a calculated one from the Open Quantum Materials Database", "slab": {"atoms": 24, "thickness_A": 12.4, "surface_cell": {"a": 5.07, "b": 5.39, "gamma": 105.9}}}, "ground_state": {"method": "r²SCAN", "program": "dft", "energy_above_hull_meV_per_atom": 6, "magnetic_order": "none"}, "notes_on_the_results": {"notes": ["The cut breaks 19.0 Ru–Ir (2.65 to 2.74 Å), 15.2 V–Ru (2.66 to 2.73 Å), 7.6 Ru–Ru (2.65 to 2.71 Å), 7.6 V–Ir (2.66 to 2.72 Å) and 3.8 V–V (2.81 Å) bonds per nm², for the two new faces together."]}, "run_times": {"this_property": ["The learned potential PET-OMat, first guess at the structure, which DFT may not use (8 atoms): 8 s on 4 vCPUs (AMD EPYC).", "The learned potential PET-OMat, screening and relaxations of candidate slabs, 3 runs (at most 112 atoms): from 44 s (1 face) to 2.0 min (13 faces) on 16 vCPUs (AMD EPYC), summing to 3.6 min.", "r²SCAN relaxation in a fixed cell, 3 runs (24 atoms, cell with vacuum): from 55 s (49 k-points, 5 steps) to 1.9 min (56 k-points, 8 steps) on 16 vCPUs (Intel Xeon), summing to 4.6 min.", "r²SCAN single point, 6 runs: from 59 s (8 atoms, 1,694 k-points) to 2.2 min (24 atoms, 121 k-points, cell with vacuum) on 16 vCPUs (Intel Xeon), summing to 10 min.", "Together these used 4.9 vCPU-hours.", "These runs were for 3 cuts of its faces together."]}}